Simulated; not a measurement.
{"formula": "Ti4C3Sb", "space_group": "P6_3/mmc", "property": "Bader charges", "method": {"name": "r²SCAN, with Bader's analysis of the density", "program": "our DFT code", "known_error": "In our tests on over 100 crystals, our DFT code's and VASP's mean charges of an element differed by 0.01 e in the median, and by about 0.3 e at most, in perchlorates, where our DFT code's match a calculation with all the electrons."}, "notes": ["Sites are numbered by element in the order of the structure's list, and are given only where an element's atoms differ by 0.05 e or more.", "A Bader charge is not an oxidation state: in a salt it's usually smaller, and in an alloy it also counts how the atoms share the space.", "Our own script averages the atoms' charges, and gives any maximum of the density on a bond between two like atoms of a non-metal or metalloid to those atoms.", "Electrons between the atoms, as in an electride, count as an atom's unless the density has a maximum there.", "The values leave out spin–orbit coupling."], "values": {"mean_charges_e": {"Ti": 1.65, "C": -1.91, "Sb": -0.88}, "charges_of_unlike_sites_e": {"Ti1": 1.54, "Ti2": 1.77, "C1": -1.88, "C2": -1.93}, "mean_basin_volumes_Å3": {"Ti": 8.7, "C": 13.2, "Sb": 24.9}}, "structure": {"cell": {"a": 3.145, "c": 23.22}, "sites": [["Ti", "4e", 0, 0, 0.1533], ["Ti", "4f", "1/3", "2/3", 0.0512], ["C", "2a", 0, 0, 0], ["C", "4f", "1/3", "2/3", 0.6082], ["Sb", "2c", "1/3", "2/3", 0.25]], "relaxed_in": "r²SCAN", "starting_structure": "a calculated one from the Open Quantum Materials Database"}, "ground_state": {"method": "r²SCAN", "program": "our DFT code", "energy_above_hull_meV_per_atom": 4, "magnetic_order": "none"}, "run_times": {"this_property": ["Our DFT code, r²SCAN single point with Bader charges (16 atoms, 768 k-points): 11 s on 16 vCPUs (AMD EPYC)."]}}